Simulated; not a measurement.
{"formula": "SrY4Au5", "space_group": "P4/mmm", "property": "orbital make-up of the electronic states", "method": {"name": "r²SCAN, with Löwdin's projections of the states", "program": "our DFT code", "known_error": "In our tests on 61 crystals, our DFT code and VASP agreed within 0.05 eV on a centre and 1 point on a share nine times in ten, but another choice of orbitals often changes a share by 10 to 60% of itself, and typically moves a centre by 0.1 eV, or by 0.3 for an early metal's d and 0.7 for a metal's p."}, "notes": ["Our DFT code projects the states on free atoms' orbitals, made orthogonal by Löwdin's method, and our own script averages over energy, so counts and shares are approximate.", "A shell's centre is the mean energy of the middle 80% of its filled states, over all its element's atoms, and its marks are the means around their 10% and 90% points. Its count includes its share of the bonds, so a formally empty shell has one too.", "Energies are from the Fermi level, and states are counted down to −12 eV, or −17 for Y 4d. A shell may have gaps between its marks, so its centre is a mean and needn't be a level. Weight in a distant band can pull a mark far out, and the centre too.", "Densities of states are of both spins, and are converged to about 5%, except beside narrow peaks and in dips. Those at the Fermi level are averaged over about 0.1 eV, so beside a steep edge they take in its tail.", "The rest of the states lies in shells that aren't named, such as most elements' outer s, or in no orbital, as between the atoms. Most metals' empty p shells aren't projected on, so their neighbours' counts and shares take in part of that weight.", "The empty d shell of Sr is projected on for the shares, and not for the counts.", "The d shells of Sr and Y are wide enough to take in part of the neighbours' states, so their weight in the filled states and at the Fermi level can be too high.", "These states are calculated without spin–orbit coupling, which would split Au 5d."], "values": {"filled_shells": {"Y 4d": {"electrons_per_atom": 2.2, "centre_eV": -2.61, "lower_mark_eV": -5.6, "upper_mark_eV": -0.3}, "Au 5d": {"electrons_per_atom": 9.6, "centre_eV": -4.96, "lower_mark_eV": -5.6, "upper_mark_eV": -4.1}}, "states_at_the_fermi_level_per_eV_per_atom": 0.55, "mean_states_per_eV_per_atom_in_ranges_from_the_fermi_level": {"−1.5 to 0 eV": 0.52, "−0.3 to 0 eV": 0.61, "0 to 0.3 eV": 0.55, "0 to 1.5 eV": 0.72}, "shares_at_the_fermi_level_percent": {"Y 4d": 49, "Sr 4d": 10, "Au 5d": 7, "the rest": 34}, "states_at_the_fermi_level_per_eV_per_atom_of_its_element": {"Sr 4d": 0.56, "Y 4d": 0.68, "Au 5d": 0.073}}, "structure": {"cell": {"a": 3.623, "c": 18.208}, "sites": [["Sr", "1a", 0, 0, 0], ["Y", "2g", 0, 0, 0.2069], ["Y", "2g", 0, 0, 0.403], ["Au", "1d", 0.5, 0.5, 0.5], ["Au", "2h", 0.5, 0.5, 0.1201], ["Au", "2h", 0.5, 0.5, 0.3048]], "relaxed_in": "r²SCAN", "starting_structure": "a calculated one from the Alexandria database"}, "ground_state": {"method": "r²SCAN", "program": "our DFT code", "energy_above_hull_meV_per_atom": 45, "magnetic_order": "none"}, "notes_on_the_results": {"notes": ["Within 1.5 eV of the Fermi level the density of states, per eV and atom and averaged over about 0.1 eV, is highest (1.16) at +0.85 eV. It stays above half of that from +0.28 to +1.13 eV. Within 1.5 eV of the Fermi level it is lowest (0.22) at the lower end of that range."]}, "run_times": {"this_property": ["Our DFT code, r²SCAN single point with density of states, 2 runs (10 atoms, 300 k-points, 1,296-point k-mesh for the density of states): 23 to 26 s each on 16 vCPUs (AMD EPYC).", "Of these, the runs added for the analysis of the shells (methods run: r²SCAN) used 6.9 vCPU-minutes.", "Of these, the runs added for the analysis of the Fermi level (methods run: r²SCAN) used 6.1 vCPU-minutes.", "A calculation may also rest on runs that weren't added for it."]}}